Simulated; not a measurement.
{"formula": "C2H5N4O3PZn", "space_group": "C2/c", "property": "band gap", "method": {"name": "HSE06, without phonons or spin–orbit coupling, but for the values that name the coupling", "program": "dft", "known_error": "In our tests on crystals other than halides to which it gave 4 to 6 eV, HSE06 missed 14 measured band gaps by 0.4 eV on average, nearly always too narrow, and 28 edges of absorption by as much, either way."}, "notes": ["HSE06's band edges were sought on its k-mesh, at points where the ground state's bands lie at or near their edges, and where its own levels pointed to a narrower gap. So a place that symmetry doesn't fix is usually taken from those bands, and is only rough.", "Coordinates of k are in the reciprocal axes of the conventional cell."], "values": {"band_gap_eV": 5.76, "gap_type": "indirect", "valence_top_at": "Γ", "conduction_bottom_at": "zone-boundary point k = (0.5, 0.5, −0.5)", "least_direct_gap_eV": 5.84, "least_direct_gap_at": "near k = (0.67, 0.14, 0.25)", "band_gap_with_spin_orbit_eV": 5.76}, "structure": {"cell": {"a": 13.958, "b": 10.515, "c": 10.262, "beta": 116.22}, "sites": [["Zn", "8f", 0.0861, 0.141, 0.4573], ["C", "8f", 0.1177, 0.3685, 0.9317], ["C", "8f", 0.123, 0.419, 0.3947], ["P", "8f", 0.1472, 0.0295, 0.2255], ["O", "8f", 0.0696, 0.1245, 0.1158], ["O", "8f", 0.1455, 0.1021, 0.6612], ["O", "8f", 0.1338, 0.0153, 0.3641], ["N", "8f", 0.1045, 0.3828, 0.0523], ["N", "8f", 0.1203, 0.3116, 0.4229], ["N", "8f", 0.1205, 0.2524, 0.8846], ["N", "8f", 0.1266, 0.4672, 0.8539], ["H", "8f", 0.1021, 0.3039, 0.108], ["H", "8f", 0.1096, 0.469, 0.0977], ["H", "8f", 0.1126, 0.175, 0.9377], ["H", "8f", 0.129, 0.2359, 0.793], ["H", "8f", 0.248, 0.0831, 0.2632]], "relaxed_in": "r²SCAN+rVV10", "starting_structure": "a measured one from the Crystallography Open Database"}, "ground_state": {"method": "r²SCAN+rVV10", "program": "dft", "energy_above_hull_meV_per_atom": 122, "band_gap_eV": 4.79, "magnetic_order": "none"}, "notes_on_the_results": {"notes": ["Spin–orbit coupling doesn't change the gap in r²SCAN on this structure, and so is taken not to change HSE06's.", "The remaining notes are on the crystal's structure and ground state.", "Its volume ends 6% smaller than in the measured structure from which it began. The calculation leaves out thermal and zero-point expansion."]}, "run_times": {"this_property": ["HSE06 single point with band energies (64 atoms, 9 k-points, bands at 8 k-points): 73 s on 16 vCPUs (Intel Xeon).", "r²SCAN single point, 2 runs (64 atoms): 7 s (18 k-points) and 41 s (60 k-points) on 16 vCPUs.", "r²SCAN single point with band energies, 3 runs (64 atoms, 18 k-points): from 13 s (bands at 17 k-points) to 47 s (bands at 60 k-points) on 16 vCPUs, summing to 81 s.", "r²SCAN+SOC single point with band energies (64 atoms, 18 k-points, with a search for the band edges over many further k-points): 76 s on 16 vCPUs (Intel Xeon).", "Together these used 74 vCPU-minutes.", "Of these, the runs added for a study of the band edges with spin–orbit coupling (methods run: r²SCAN, r²SCAN+SOC) used 55 vCPU-minutes.", "A calculation may also rest on runs that weren't added for it."]}}